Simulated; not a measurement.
{"material": "amorphous Si₀.₆Ho₀.₄O₁.₈ on 4H-SiC", "family": "amorphous insulators on GaN and silicon carbide", "design": {"channel": "4H-SiC", "host": "Si", "guest": "Ho", "share": 0.4, "nitrogen": 0}, "what": "one periodic stack of amorphous Si₀.₆Ho₀.₄O₁.₈ and 4H-SiC(0001), with two interfaces", "formula": "Ho14C120H24O75Si141", "method": "Quenched from the melt with the learned potential PET-MAD, and partly relaxed in r²SCAN (our DFT code) with the channel's inner planes held. The barriers use this stack's line-up, HSE06 edges for the channel, and dielectric-dependent PBE0 edges for the vibrating glass. The channel is two mirrored halves, whose backs are capped with hydrogen and face each other across a gap.", "check_against_measurements": {"summary": "Barriers for holes were compared with 18 photoemission values from three groups, mostly of simple oxides on GaN. A change of insulator within one group's values was 0.63 eV off, against 1.03 eV for predicting no change, but among the metal oxides alone it was hardly better than predicting no change. Barriers for electrons failed the same check (1.6 eV off, no better than no change), and oxynitrides, the interface's own dipole and the other properties are unchecked.", "properties": {"barrier for holes": {"bar": "missed, with an error in a change of 0.63 eV, where 0.5 was allowed and predicting no change gives 1.03", "least_change_taken_as_resolved": "0.65 eV"}}, "failed": {"barrier for electrons": "an error in a change of 1.63 eV, against a bar of 0.50 and 1.60 for predicting no change"}}, "known_limit": "Against 12 measured cases on GaN and SiC, ten of this method's conduction edges were within about 0.8 eV, as often high as low. MgO's was about 3 eV too low, and that of an oxide of Al and Ti 1.5 eV too high. So a change in the barrier for electrons between insulators was no better than predicting none. Where our DFT code holds a lanthanide's 4f shell in the core, it uses pslibrary's PAW files with an added f projector. That projector was set by agreement with VASP, so a repeat in VASP isn't wholly independent.", "caveats": ["The learned potential treated Ho as Y. DFT has Ho with its 4f shell in the core, so the edges leave out any 4f levels.", "By our own rule, a cell is partly crystallised if its cations' strongest Bragg peak is over half a perfect crystal's. Glassy ones have 0.15 to 0.4 of it, and some lie between.", "The hybrid's gaps of these glasses can miss those of real films by about 2 eV either way. Silica's is 9.9 eV against a measured 8.9 (Afanas'ev and Stesmans, 2000), and MgO's barriers on GaN are 2.3 eV for holes and 0.1 for electrons, against a measured 1.2 and 2.8 (Supardan and colleagues, 2019)."], "against_photoemission": "This very pair wasn't compared. In the check's SiO₂ on 4H-SiC, the insulator's conduction edge over the channel's valence edge is 0.13 eV above one group's measured value, and the barrier for holes is 0.88 eV above one group's measured value. This design may miss by another amount.", "quench_ps": 13.8, "partly_crystallised": false, "strongest_bragg_peak_of_the_cations": 0.244, "barriers_ev": {"electrons": 1.693, "holes": 2.883}, "r2scan_gap_at_one_k_point_ev": 1.892, "largest_force_left_ev_angstrom": 0.134, "structure_from_learned_potential": {"lattice_angstrom": [[9.228, 5.328, 0.0], [-9.228, 5.328, 0.0], [0.0, 0.0, 45.082]], "sites_fractional": [["Si", 0.0004, 0.5065, 0.6089], ["Si", 0.1669, 0.8372, 0.6063], ["Si", 0.9998, 0.0025, 0.6099], ["Si", 0.1704, 0.3399, 0.6086], ["Si", 0.3346, 0.6693, 0.6064], ["Si", 0.3387, 0.1734, 0.6092], ["Si", 0.498, 0.5051, 0.6068], ["Si", 0.6683, 0.8376, 0.6094], ["Si", 0.5033, 0.0016, 0.6089], ["Si", 0.6671, 0.3389, 0.608], ["Si", 0.8333, 0.6716, 0.6057], ["Si", 0.8387, 0.171, 0.6109], ["C", 0.1666, 0.6691, 0.5937], ["C", 0.3365, 0.0046, 0.5952], ["C", 0.1694, 0.1705, 0.5959], ["C", 0.3328, 0.5026, 0.5921], ["C", 0.5016, 0.8366, 0.5941], ["C", 0.5015, 0.3382, 0.5938], ["C", 0.6663, 0.6703, 0.594], ["C", 0.8349, 0.0047, 0.5947], ["C", 0.6698, 0.1708, 0.5957], ["C", 0.8341, 0.5025, 0.5938], ["C", 0.0011, 0.8384, 0.5929], ["C", 0.0019, 0.3391, 0.5958], ["Si", 0.1661, 0.6663, 0.5519], ["Si", 0.334, 0.001, 0.5525], ["Si", 0.1671, 0.1673, 0.553], ["Si", 0.333, 0.5, 0.5514], ["Si", 0.5007, 0.8342, 0.5522], ["Si", 0.5, 0.334, 0.552], ["Si", 0.6665, 0.6676, 0.552], ["Si", 0.8335, 0.001, 0.5529], ["Si", 0.6675, 0.167, 0.5529], ["Si", 0.8335, 0.4999, 0.5519], ["Si", 0.0, 0.8347, 0.5517], ["Si", 0.0001, 0.3343, 0.5529], ["C", 0.1667, 0.5, 0.5382], ["C", 0.3333, 0.8333, 0.5382], ["C", 0.1667, 1.0, 0.5382], ["C", 0.3333, 0.3333, 0.5382], ["C", 0.5, 0.6667, 0.5382], ["C", 0.5, 0.1667, 0.5382], ["C", 0.6667, 0.5, 0.5382], ["C", 0.8333, 0.8333, 0.5382], ["C", 0.6667, 1.0, 0.5382], ["C", 0.8333, 0.3333, 0.5382], ["C", 0.0, 0.6667, 0.5382], ["C", 0.0, 0.1667, 0.5382], ["Si", 0.1667, 0.5, 0.4962], ["Si", 0.3333, 0.8333, 0.4962], ["Si", 0.1667, 1.0, 0.4962], ["Si", 0.3333, 0.3333, 0.4962], ["Si", 0.5, 0.6667, 0.4962], ["Si", 0.5, 0.1667, 0.4962], ["Si", 0.6667, 0.5, 0.4962], ["Si", 0.8333, 0.8333, 0.4962], ["Si", 0.6667, 1.0, 0.4962], ["Si", 0.8333, 0.3333, 0.4962], ["Si", 0.0, 0.6667, 0.4962], ["Si", 0.0, 0.1667, 0.4962], ["C", 0.1667, 0.6667, 0.4822], ["C", 0.3333, 0.0, 0.4822], ["C", 0.1667, 0.1667, 0.4822], ["C", 0.3333, 0.5, 0.4822], ["C", 0.5, 0.8333, 0.4822], ["C", 0.5, 0.3333, 0.4822], ["C", 0.6667, 0.6667, 0.4822], ["C", 0.8333, 0.0, 0.4822], ["C", 0.6667, 0.1667, 0.4822], ["C", 0.8333, 0.5, 0.4822], ["C", 0.0, 0.8333, 0.4822], ["C", 0.0, 0.3333, 0.4822], ["Si", 0.1667, 0.6667, 0.4403], ["Si", 0.3333, 0.0, 0.4403], ["Si", 0.1667, 0.1667, 0.4403], ["Si", 0.3333, 0.5, 0.4403], ["Si", 0.5, 0.8333, 0.4403], ["Si", 0.5, 0.3333, 0.4403], ["Si", 0.6667, 0.6667, 0.4403], ["Si", 0.8333, 0.0, 0.4403], ["Si", 0.6667, 0.1667, 0.4403], ["Si", 0.8333, 0.5, 0.4403], ["Si", 0.0, 0.8333, 0.4403], ["Si", 0.0, 0.3333, 0.4403], ["C", 1.0, 0.5, 0.4265], ["C", 0.1667, 0.8333, 0.4265], ["C", 0.0, 0.0, 0.4265], ["C", 0.1667, 0.3333, 0.4265], ["C", 0.3333, 0.6667, 0.4265], ["C", 0.3333, 0.1667, 0.4265], ["C", 0.5, 0.5, 0.4265], ["C", 0.6667, 0.8333, 0.4265], ["C", 0.5, 1.0, 0.4265], ["C", 0.6667, 0.3333, 0.4265], ["C", 0.8333, 0.6667, 0.4265], ["C", 0.8333, 0.1667, 0.4265], ["Si", 1.0, 0.5, 0.3845], ["Si", 0.1667, 0.8333, 0.3845], ["Si", 0.0, 0.0, 0.3845], ["Si", 0.1667, 0.3333, 0.3845], ["Si", 0.3333, 0.6667, 0.3845], ["Si", 0.3333, 0.1667, 0.3845], ["Si", 0.5, 0.5, 0.3845], ["Si", 0.6667, 0.8333, 0.3845], ["Si", 0.5, 1.0, 0.3845], ["Si", 0.6667, 0.3333, 0.3845], ["Si", 0.8333, 0.6667, 0.3845], ["Si", 0.8333, 0.1667, 0.3845], ["C", 0.1667, 0.6667, 0.3705], ["C", 0.3333, 0.0, 0.3705], ["C", 0.1667, 0.1667, 0.3705], ["C", 0.3333, 0.5, 0.3705], ["C", 0.5, 0.8333, 0.3705], ["C", 0.5, 0.3333, 0.3705], ["C", 0.6667, 0.6667, 0.3705], ["C", 0.8333, 0.0, 0.3705], ["C", 0.6667, 0.1667, 0.3705], ["C", 0.8333, 0.5, 0.3705], ["C", 0.0, 0.8333, 0.3705], ["C", 0.0, 0.3333, 0.3705], ["H", 0.1667, 0.6667, 0.3467], ["H", 0.3333, 0.0, 0.3467], ["H", 0.1667, 0.1667, 0.3467], ["H", 0.3333, 0.5, 0.3467], ["H", 0.5, 0.8333, 0.3467], ["H", 0.5, 0.3333, 0.3467], ["H", 0.6667, 0.6667, 0.3467], ["H", 0.8333, 0.0, 0.3467], ["H", 0.6667, 0.1667, 0.3467], ["H", 0.8333, 0.5, 0.3467], ["H", 0.0, 0.8333, 0.3467], ["H", 0.0, 0.3333, 0.3467], ["Si", 0.0032, 0.5003, 0.0001], ["Si", 0.1631, 0.8352, 0.9982], ["Si", 0.0038, 0.0102, 0.9989], ["Si", 0.1683, 0.3326, 0.9998], ["Si", 0.3312, 0.6691, 0.9983], ["Si", 0.3328, 0.1679, 0.0019], ["Si", 0.4983, 0.4994, 0.0031], ["Si", 0.6642, 0.8333, 0.0012], ["Si", 0.4977, 0.007, 0.9997], ["Si", 0.6625, 0.334, 0.0016], ["Si", 0.8306, 0.671, 0.0001], ["Si", 0.8298, 0.1706, 0.0016], ["C", 0.1672, 0.6708, 0.0134], ["C", 0.3305, 0.9995, 0.014], ["C", 0.1675, 0.1687, 0.0146], ["C", 0.3312, 0.5026, 0.0135], ["C", 0.4988, 0.8381, 0.0124], ["C", 0.4978, 0.334, 0.0159], ["C", 0.6659, 0.6688, 0.0154], ["C", 0.8325, 0.0016, 0.0129], ["C", 0.6632, 0.1683, 0.0152], ["C", 0.833, 0.5032, 0.0124], ["C", 0.9975, 0.8378, 0.0126], ["C", 0.0009, 0.3325, 0.0144], ["Si", 0.1672, 0.6677, 0.0553], ["Si", 0.3328, 0.9993, 0.0559], ["Si", 0.1666, 0.1668, 0.0562], ["Si", 0.3321, 0.5004, 0.0558], ["Si", 0.4993, 0.8344, 0.0555], ["Si", 0.4995, 0.3331, 0.0569], ["Si", 0.6671, 0.6673, 0.0567], ["Si", 0.8335, 0.0001, 0.0557], ["Si", 0.6656, 0.1666, 0.0565], ["Si", 0.8335, 0.5009, 0.0555], ["Si", 0.9996, 0.8342, 0.0553], ["Si", 0.0006, 0.3333, 0.056], ["C", 0.1667, 0.5, 0.0697], ["C", 0.3333, 0.8333, 0.0697], ["C", 0.1667, 1.0, 0.0697], ["C", 0.3333, 0.3333, 0.0697], ["C", 0.5, 0.6667, 0.0697], ["C", 0.5, 0.1667, 0.0697], ["C", 0.6667, 0.5, 0.0697], ["C", 0.8333, 0.8333, 0.0697], ["C", 0.6667, 1.0, 0.0697], ["C", 0.8333, 0.3333, 0.0697], ["C", 0.0, 0.6667, 0.0697], ["C", 0.0, 0.1667, 0.0697], ["Si", 0.1667, 0.5, 0.1117], ["Si", 0.3333, 0.8333, 0.1117], ["Si", 0.1667, 1.0, 0.1117], ["Si", 0.3333, 0.3333, 0.1117], ["Si", 0.5, 0.6667, 0.1117], ["Si", 0.5, 0.1667, 0.1117], ["Si", 0.6667, 0.5, 0.1117], ["Si", 0.8333, 0.8333, 0.1117], ["Si", 0.6667, 1.0, 0.1117], ["Si", 0.8333, 0.3333, 0.1117], ["Si", 0.0, 0.6667, 0.1117], ["Si", 0.0, 0.1667, 0.1117], ["C", 0.1667, 0.6667, 0.1257], ["C", 0.3333, 0.0, 0.1257], ["C", 0.1667, 0.1667, 0.1257], ["C", 0.3333, 0.5, 0.1257], ["C", 0.5, 0.8333, 0.1257], ["C", 0.5, 0.3333, 0.1257], ["C", 0.6667, 0.6667, 0.1257], ["C", 0.8333, 0.0, 0.1257], ["C", 0.6667, 0.1667, 0.1257], ["C", 0.8333, 0.5, 0.1257], ["C", 0.0, 0.8333, 0.1257], ["C", 0.0, 0.3333, 0.1257], ["Si", 0.1667, 0.6667, 0.1676], ["Si", 0.3333, 0.0, 0.1676], ["Si", 0.1667, 0.1667, 0.1676], ["Si", 0.3333, 0.5, 0.1676], ["Si", 0.5, 0.8333, 0.1676], ["Si", 0.5, 0.3333, 0.1676], ["Si", 0.6667, 0.6667, 0.1676], ["Si", 0.8333, 0.0, 0.1676], ["Si", 0.6667, 0.1667, 0.1676], ["Si", 0.8333, 0.5, 0.1676], ["Si", 0.0, 0.8333, 0.1676], ["Si", 0.0, 0.3333, 0.1676], ["C", 1.0, 0.5, 0.1814], ["C", 0.1667, 0.8333, 0.1814], ["C", 0.0, 0.0, 0.1814], ["C", 0.1667, 0.3333, 0.1814], ["C", 0.3333, 0.6667, 0.1814], ["C", 0.3333, 0.1667, 0.1814], ["C", 0.5, 0.5, 0.1814], ["C", 0.6667, 0.8333, 0.1814], ["C", 0.5, 1.0, 0.1814], ["C", 0.6667, 0.3333, 0.1814], ["C", 0.8333, 0.6667, 0.1814], ["C", 0.8333, 0.1667, 0.1814], ["Si", 1.0, 0.5, 0.2234], ["Si", 0.1667, 0.8333, 0.2234], ["Si", 0.0, 0.0, 0.2234], ["Si", 0.1667, 0.3333, 0.2234], ["Si", 0.3333, 0.6667, 0.2234], ["Si", 0.3333, 0.1667, 0.2234], ["Si", 0.5, 0.5, 0.2234], ["Si", 0.6667, 0.8333, 0.2234], ["Si", 0.5, 1.0, 0.2234], ["Si", 0.6667, 0.3333, 0.2234], ["Si", 0.8333, 0.6667, 0.2234], ["Si", 0.8333, 0.1667, 0.2234], ["C", 0.1667, 0.6667, 0.2374], ["C", 0.3333, 0.0, 0.2374], ["C", 0.1667, 0.1667, 0.2374], ["C", 0.3333, 0.5, 0.2374], ["C", 0.5, 0.8333, 0.2374], ["C", 0.5, 0.3333, 0.2374], ["C", 0.6667, 0.6667, 0.2374], ["C", 0.8333, 0.0, 0.2374], ["C", 0.6667, 0.1667, 0.2374], ["C", 0.8333, 0.5, 0.2374], ["C", 0.0, 0.8333, 0.2374], ["C", 0.0, 0.3333, 0.2374], ["H", 0.1667, 0.6667, 0.2611], ["H", 0.3333, 0.0, 0.2611], ["H", 0.1667, 0.1667, 0.2611], ["H", 0.3333, 0.5, 0.2611], ["H", 0.5, 0.8333, 0.2611], ["H", 0.5, 0.3333, 0.2611], ["H", 0.6667, 0.6667, 0.2611], ["H", 0.8333, 0.0, 0.2611], ["H", 0.6667, 0.1667, 0.2611], ["H", 0.8333, 0.5, 0.2611], ["H", 0.0, 0.8333, 0.2611], ["H", 0.0, 0.3333, 0.2611], ["Ho", 0.3831, 0.8419, 0.8005], ["O", 0.8482, 0.6735, 0.6418], ["O", 0.1586, 0.4336, 0.8239], ["O", 0.3683, 0.1901, 0.6456], ["O", 0.7615, 0.5089, 0.8875], ["Ho", 0.5285, 0.2936, 0.7335], ["Si", 0.4919, 0.1847, 0.9489], ["O", 0.1494, 0.8415, 0.9626], ["O", 0.1794, 0.2905, 0.7634], ["O", 0.3931, 0.4512, 0.807], ["O", 0.6347, 0.3133, 0.9659], ["O", 0.9904, 0.4526, 0.8782], ["Si", 0.3556, 0.3883, 0.7731], ["O", 0.8886, 0.6545, 0.8365], ["O", 0.1631, 0.9807, 0.797], ["O", 0.4013, 0.8478, 0.7522], ["Si", 0.3188, 0.8941, 0.7284], ["O", 0.7625, 0.0801, 0.7814], ["O", 0.4853, 0.0667, 0.8141], ["O", 0.9645, 0.3477, 0.7743], ["O", 0.7187, 0.1395, 0.8532], ["O", 0.3337, 0.6529, 0.6424], ["O", 0.658, 0.3472, 0.6449], ["O", 0.1727, 0.0511, 0.8594], ["O", 0.8611, 0.8018, 0.8785], ["Si", 0.5119, 0.2844, 0.6661], ["O", 0.8663, 0.6942, 0.7408], ["O", 0.4945, 0.0294, 0.9615], ["O", 0.8067, 0.329, 0.92], ["O", 0.6974, 0.2577, 0.7495], ["O", 0.5075, 0.3811, 0.6924], ["Ho", 0.5043, 0.4021, 0.8885], ["Si", 0.3045, 0.4533, 0.8365], ["Si", 0.9807, 0.6692, 0.7209], ["O", 0.3686, 0.5792, 0.8613], ["Ho", 0.7706, 0.9708, 0.8717], ["O", 0.9918, 0.7381, 0.6885], ["Si", 0.6416, 0.6517, 0.9505], ["O", 0.9984, 0.6235, 0.918], ["O", 0.7282, 0.0419, 0.9164], ["Ho", 0.9501, 0.3231, 0.8401], ["O", 0.5066, 0.9972, 0.6452], ["Ho", 0.8723, 0.3129, 0.6882], ["O", 0.6838, 0.7864, 0.7182], ["O", 0.3472, 0.1698, 0.9656], ["Ho", 0.0036, 0.8265, 0.9282], ["O", 0.6485, 0.8032, 0.9641], ["O", 0.5692, 0.8243, 0.8028], ["Ho", 0.1538, 0.0585, 0.7534], ["Ho", 0.4392, 0.6644, 0.7278], ["Ho", 0.3436, 0.1671, 0.8229], ["O", 0.4896, 0.2144, 0.9151], ["Si", 0.1085, 0.1873, 0.9363], ["O", 0.3966, 0.8879, 0.6974], ["Si", 0.7363, 0.9271, 0.7951], ["O", 0.9911, 0.5315, 0.6469], ["O", 0.2975, 0.3143, 0.8555], ["O", 0.0177, 0.4897, 0.9655], ["O", 0.8364, 0.9569, 0.8248], ["Ho", 0.9965, 0.8822, 0.8307], ["O", 0.1907, 0.3673, 0.6449], ["Si", 0.8212, 0.8205, 0.7381], ["O", 0.3047, 0.7103, 0.9036], ["Si", 0.7778, 0.6369, 0.8626], ["O", 0.3372, 0.0547, 0.7329], ["Si", 0.9963, 0.6892, 0.6554], ["O", 0.2419, 0.2863, 0.9091], ["O", 0.3382, 0.6737, 0.9619], ["O", 0.0624, 0.0506, 0.9103], ["O", 0.3384, 0.5332, 0.6919], ["O", 0.6687, 0.837, 0.645], ["Si", 0.8867, 0.4783, 0.9002], ["O", 0.3802, 0.2471, 0.7749], ["O", 0.8548, 0.1824, 0.6471], ["O", 0.0215, 0.0395, 0.9623], ["O", 0.927, 0.5028, 0.7163], ["O", 0.8086, 0.1685, 0.9663], ["O", 0.1479, 0.8177, 0.6424], ["O", 0.0159, 0.2987, 0.7191], ["Si", 0.337, 0.5136, 0.6574], ["O", 0.0076, 0.1764, 0.8663], ["Si", 0.6234, 0.1875, 0.8333], ["O", 0.9946, 0.9977, 0.6455], ["Si", 0.8301, 0.1981, 0.9311], ["O", 0.5416, 0.1741, 0.6883], ["O", 0.144, 0.7844, 0.7344], ["Si", 0.7889, 0.243, 0.7754], ["O", 0.0007, 0.2527, 0.9256], ["O", 0.6924, 0.0557, 0.6935], ["O", 0.5396, 0.8464, 0.8793], ["O", 0.6, 0.6389, 0.917], ["Ho", 0.1516, 0.5205, 0.9294], ["Si", 0.3727, 0.7306, 0.8699], ["O", 0.9604, 0.9657, 0.7249], ["Si", 0.1478, 0.1691, 0.8793], ["O", 0.5485, 0.2685, 0.85], ["Ho", 0.8271, 0.9593, 0.6768], ["O", 0.7526, 0.293, 0.8085], ["O", 0.4713, 0.4911, 0.7494], ["O", 0.4755, 0.5042, 0.6429], ["O", 0.2272, 0.5422, 0.7521], ["O", 0.8068, 0.6829, 0.9621], ["O", 0.805, 0.8546, 0.7732], ["Ho", 0.5074, 0.85, 0.9289], ["O", 0.183, 0.321, 0.9634], ["Si", 0.0935, 0.3807, 0.7494], ["Si", 0.5379, 0.0205, 0.6802], ["O", 0.3012, 0.7784, 0.8447], ["O", 0.5192, 0.5079, 0.9671], ["O", 0.6113, 0.5725, 0.8559]]}, "structure_after_r2scan": {"lattice_angstrom": [[9.228, 5.328, 0.0], [-9.228, 5.328, 0.0], [0.0, 0.0, 45.082]], "sites_fractional": [["Si", 0.0006, 0.505, 0.608], ["Si", 0.1661, 0.8351, 0.6068], ["Si", 0.9976, 0.0008, 0.6106], ["Si", 0.1709, 0.3391, 0.6092], ["Si", 0.3347, 0.6673, 0.6067], ["Si", 0.3413, 0.1699, 0.6099], ["Si", 0.4981, 0.5024, 0.607], ["Si", 0.6667, 0.834, 0.6083], ["Si", 0.5048, 0.999, 0.6077], ["Si", 0.6673, 0.3374, 0.6076], ["Si", 0.8326, 0.6704, 0.6054], ["Si", 0.8375, 0.1737, 0.6111], ["C", 0.168, 0.669, 0.5937], ["C", 0.3363, 0.0016, 0.5954], ["C", 0.1699, 0.1685, 0.5972], ["C", 0.3332, 0.501, 0.5925], ["C", 0.5009, 0.8336, 0.5934], ["C", 0.5009, 0.3361, 0.594], ["C", 0.6658, 0.6674, 0.5935], ["C", 0.834, 0.0046, 0.5953], ["C", 0.669, 0.1701, 0.5951], ["C", 0.8335, 0.5018, 0.5936], ["C", 0.0009, 0.8377, 0.5932], ["C", 0.0032, 0.3382, 0.5956], ["Si", 0.1668, 0.6666, 0.552], ["Si", 0.3337, 0.0003, 0.5526], ["Si", 0.1673, 0.1668, 0.5534], ["Si", 0.333, 0.4997, 0.5516], ["Si", 0.5003, 0.8333, 0.5519], ["Si", 0.4997, 0.3336, 0.5522], ["Si", 0.6663, 0.6667, 0.5518], ["Si", 0.8334, 0.0011, 0.5531], ["Si", 0.6675, 0.167, 0.5527], ["Si", 0.8332, 0.4997, 0.5518], ["Si", 0.0, 0.8347, 0.5519], ["Si", 0.0006, 0.3341, 0.5529], ["C", 0.1667, 0.5, 0.5382], ["C", 0.3333, 0.8333, 0.5382], ["C", 0.1667, 1.0, 0.5382], ["C", 0.3333, 0.3333, 0.5382], ["C", 0.5, 0.6667, 0.5382], ["C", 0.5, 0.1667, 0.5382], ["C", 0.6667, 0.5, 0.5382], ["C", 0.8333, 0.8333, 0.5382], ["C", 0.6667, 1.0, 0.5382], ["C", 0.8333, 0.3333, 0.5382], ["C", 0.0, 0.6667, 0.5382], ["C", 0.0, 0.1667, 0.5382], ["Si", 0.1667, 0.5, 0.4962], ["Si", 0.3333, 0.8333, 0.4962], ["Si", 0.1667, 1.0, 0.4962], ["Si", 0.3333, 0.3333, 0.4962], ["Si", 0.5, 0.6667, 0.4962], ["Si", 0.5, 0.1667, 0.4962], ["Si", 0.6667, 0.5, 0.4962], ["Si", 0.8333, 0.8333, 0.4962], ["Si", 0.6667, 1.0, 0.4962], ["Si", 0.8333, 0.3333, 0.4962], ["Si", 0.0, 0.6667, 0.4962], ["Si", 0.0, 0.1667, 0.4962], ["C", 0.1667, 0.6667, 0.4822], ["C", 0.3333, 0.0, 0.4822], ["C", 0.1667, 0.1667, 0.4822], ["C", 0.3333, 0.5, 0.4822], ["C", 0.5, 0.8333, 0.4822], ["C", 0.5, 0.3333, 0.4822], ["C", 0.6667, 0.6667, 0.4822], ["C", 0.8333, 0.0, 0.4822], ["C", 0.6667, 0.1667, 0.4822], ["C", 0.8333, 0.5, 0.4822], ["C", 0.0, 0.8333, 0.4822], ["C", 0.0, 0.3333, 0.4822], ["Si", 0.1667, 0.6667, 0.4403], ["Si", 0.3333, 0.0, 0.4403], ["Si", 0.1667, 0.1667, 0.4403], ["Si", 0.3333, 0.5, 0.4403], ["Si", 0.5, 0.8333, 0.4403], ["Si", 0.5, 0.3333, 0.4403], ["Si", 0.6667, 0.6667, 0.4403], ["Si", 0.8333, 0.0, 0.4403], ["Si", 0.6667, 0.1667, 0.4403], ["Si", 0.8333, 0.5, 0.4403], ["Si", 0.0, 0.8333, 0.4403], ["Si", 0.0, 0.3333, 0.4403], ["C", 1.0, 0.5, 0.4265], ["C", 0.1667, 0.8333, 0.4265], ["C", 0.0, 0.0, 0.4265], ["C", 0.1667, 0.3333, 0.4265], ["C", 0.3333, 0.6667, 0.4265], ["C", 0.3333, 0.1667, 0.4265], ["C", 0.5, 0.5, 0.4265], ["C", 0.6667, 0.8333, 0.4265], ["C", 0.5, 1.0, 0.4265], ["C", 0.6667, 0.3333, 0.4265], ["C", 0.8333, 0.6667, 0.4265], ["C", 0.8333, 0.1667, 0.4265], ["Si", 1.0, 0.5, 0.3845], ["Si", 0.1667, 0.8333, 0.3845], ["Si", 0.0, 0.0, 0.3845], ["Si", 0.1667, 0.3333, 0.3845], ["Si", 0.3333, 0.6667, 0.3845], ["Si", 0.3333, 0.1667, 0.3845], ["Si", 0.5, 0.5, 0.3845], ["Si", 0.6667, 0.8333, 0.3845], ["Si", 0.5, 1.0, 0.3845], ["Si", 0.6667, 0.3333, 0.3845], ["Si", 0.8333, 0.6667, 0.3845], ["Si", 0.8333, 0.1667, 0.3845], ["C", 0.1667, 0.6667, 0.3705], ["C", 0.3333, 0.0, 0.3705], ["C", 0.1667, 0.1667, 0.3705], ["C", 0.3333, 0.5, 0.3705], ["C", 0.5, 0.8333, 0.3705], ["C", 0.5, 0.3333, 0.3705], ["C", 0.6667, 0.6667, 0.3705], ["C", 0.8333, 0.0, 0.3705], ["C", 0.6667, 0.1667, 0.3705], ["C", 0.8333, 0.5, 0.3705], ["C", 0.0, 0.8333, 0.3705], ["C", 0.0, 0.3333, 0.3705], ["H", 0.1667, 0.6667, 0.3467], ["H", 0.3333, 0.0, 0.3467], ["H", 0.1667, 0.1667, 0.3467], ["H", 0.3333, 0.5, 0.3467], ["H", 0.5, 0.8333, 0.3467], ["H", 0.5, 0.3333, 0.3467], ["H", 0.6667, 0.6667, 0.3467], ["H", 0.8333, 0.0, 0.3467], ["H", 0.6667, 0.1667, 0.3467], ["H", 0.8333, 0.5, 0.3467], ["H", 0.0, 0.8333, 0.3467], ["H", 0.0, 0.3333, 0.3467], ["Si", 0.0013, 0.4966, 0.9995], ["Si", 0.1618, 0.8291, 0.9975], ["Si", 0.0033, 0.0044, 0.9993], ["Si", 0.1678, 0.3264, 0.9981], ["Si", 0.3303, 0.6636, 0.9981], ["Si", 0.3334, 0.1632, 0.001], ["Si", 0.5004, 0.4988, 0.0008], ["Si", 0.6644, 0.8324, 0.0027], ["Si", 0.4972, 0.9984, 0.0007], ["Si", 0.6617, 0.3282, 0.0002], ["Si", 0.8311, 0.6681, 1.0], ["Si", 0.8297, 0.1646, 0.0007], ["C", 0.1661, 0.666, 0.0132], ["C", 0.3296, 0.995, 0.0138], ["C", 0.1685, 0.1652, 0.0141], ["C", 0.3315, 0.4972, 0.0124], ["C", 0.4967, 0.8317, 0.0135], ["C", 0.4985, 0.3325, 0.0144], ["C", 0.6661, 0.6657, 0.0151], ["C", 0.8338, 0.9993, 0.0137], ["C", 0.6644, 0.1645, 0.0147], ["C", 0.8313, 0.4989, 0.0118], ["C", 0.998, 0.8337, 0.0126], ["C", 0.0007, 0.3289, 0.0133], ["Si", 0.1671, 0.667, 0.0552], ["Si", 0.3321, 0.9983, 0.0557], ["Si", 0.167, 0.1667, 0.0559], ["Si", 0.3321, 0.499, 0.0552], ["Si", 0.4985, 0.833, 0.0559], ["Si", 0.4995, 0.3332, 0.0561], ["Si", 0.6669, 0.6663, 0.0565], ["Si", 0.834, 0.0, 0.0559], ["Si", 0.6661, 0.1663, 0.0562], ["Si", 0.8328, 0.4999, 0.0552], ["Si", 0.9997, 0.8334, 0.0553], ["Si", 0.0008, 0.3325, 0.0554], ["C", 0.1667, 0.5, 0.0697], ["C", 0.3333, 0.8333, 0.0697], ["C", 0.1667, 1.0, 0.0697], ["C", 0.3333, 0.3333, 0.0697], ["C", 0.5, 0.6667, 0.0697], ["C", 0.5, 0.1667, 0.0697], ["C", 0.6667, 0.5, 0.0697], ["C", 0.8333, 0.8333, 0.0697], ["C", 0.6667, 1.0, 0.0697], ["C", 0.8333, 0.3333, 0.0697], ["C", 0.0, 0.6667, 0.0697], ["C", 0.0, 0.1667, 0.0697], ["Si", 0.1667, 0.5, 0.1117], ["Si", 0.3333, 0.8333, 0.1117], ["Si", 0.1667, 1.0, 0.1117], ["Si", 0.3333, 0.3333, 0.1117], ["Si", 0.5, 0.6667, 0.1117], ["Si", 0.5, 0.1667, 0.1117], ["Si", 0.6667, 0.5, 0.1117], ["Si", 0.8333, 0.8333, 0.1117], ["Si", 0.6667, 1.0, 0.1117], ["Si", 0.8333, 0.3333, 0.1117], ["Si", 0.0, 0.6667, 0.1117], ["Si", 0.0, 0.1667, 0.1117], ["C", 0.1667, 0.6667, 0.1257], ["C", 0.3333, 0.0, 0.1257], ["C", 0.1667, 0.1667, 0.1257], ["C", 0.3333, 0.5, 0.1257], ["C", 0.5, 0.8333, 0.1257], ["C", 0.5, 0.3333, 0.1257], ["C", 0.6667, 0.6667, 0.1257], ["C", 0.8333, 0.0, 0.1257], ["C", 0.6667, 0.1667, 0.1257], ["C", 0.8333, 0.5, 0.1257], ["C", 0.0, 0.8333, 0.1257], ["C", 0.0, 0.3333, 0.1257], ["Si", 0.1667, 0.6667, 0.1676], ["Si", 0.3333, 0.0, 0.1676], ["Si", 0.1667, 0.1667, 0.1676], ["Si", 0.3333, 0.5, 0.1676], ["Si", 0.5, 0.8333, 0.1676], ["Si", 0.5, 0.3333, 0.1676], ["Si", 0.6667, 0.6667, 0.1676], ["Si", 0.8333, 0.0, 0.1676], ["Si", 0.6667, 0.1667, 0.1676], ["Si", 0.8333, 0.5, 0.1676], ["Si", 0.0, 0.8333, 0.1676], ["Si", 0.0, 0.3333, 0.1676], ["C", 1.0, 0.5, 0.1814], ["C", 0.1667, 0.8333, 0.1814], ["C", 0.0, 0.0, 0.1814], ["C", 0.1667, 0.3333, 0.1814], ["C", 0.3333, 0.6667, 0.1814], ["C", 0.3333, 0.1667, 0.1814], ["C", 0.5, 0.5, 0.1814], ["C", 0.6667, 0.8333, 0.1814], ["C", 0.5, 1.0, 0.1814], ["C", 0.6667, 0.3333, 0.1814], ["C", 0.8333, 0.6667, 0.1814], ["C", 0.8333, 0.1667, 0.1814], ["Si", 1.0, 0.5, 0.2234], ["Si", 0.1667, 0.8333, 0.2234], ["Si", 0.0, 0.0, 0.2234], ["Si", 0.1667, 0.3333, 0.2234], ["Si", 0.3333, 0.6667, 0.2234], ["Si", 0.3333, 0.1667, 0.2234], ["Si", 0.5, 0.5, 0.2234], ["Si", 0.6667, 0.8333, 0.2234], ["Si", 0.5, 1.0, 0.2234], ["Si", 0.6667, 0.3333, 0.2234], ["Si", 0.8333, 0.6667, 0.2234], ["Si", 0.8333, 0.1667, 0.2234], ["C", 0.1667, 0.6667, 0.2374], ["C", 0.3333, 0.0, 0.2374], ["C", 0.1667, 0.1667, 0.2374], ["C", 0.3333, 0.5, 0.2374], ["C", 0.5, 0.8333, 0.2374], ["C", 0.5, 0.3333, 0.2374], ["C", 0.6667, 0.6667, 0.2374], ["C", 0.8333, 0.0, 0.2374], ["C", 0.6667, 0.1667, 0.2374], ["C", 0.8333, 0.5, 0.2374], ["C", 0.0, 0.8333, 0.2374], ["C", 0.0, 0.3333, 0.2374], ["H", 0.1667, 0.6667, 0.2611], ["H", 0.3333, 0.0, 0.2611], ["H", 0.1667, 0.1667, 0.2611], ["H", 0.3333, 0.5, 0.2611], ["H", 0.5, 0.8333, 0.2611], ["H", 0.5, 0.3333, 0.2611], ["H", 0.6667, 0.6667, 0.2611], ["H", 0.8333, 0.0, 0.2611], ["H", 0.6667, 0.1667, 0.2611], ["H", 0.8333, 0.5, 0.2611], ["H", 0.0, 0.8333, 0.2611], ["H", 0.0, 0.3333, 0.2611], ["Ho", 0.3463, 0.7265, 0.7951], ["O", 0.8468, 0.6777, 0.6422], ["O", 0.1466, 0.3513, 0.8245], ["O", 0.378, 0.1768, 0.6464], ["O", 0.7455, 0.4509, 0.8848], ["Ho", 0.5364, 0.2502, 0.7345], ["Si", 0.4898, 0.1573, 0.9498], ["O", 0.1425, 0.8233, 0.9616], ["O", 0.1888, 0.2447, 0.7676], ["O", 0.4007, 0.4212, 0.8097], ["O", 0.6316, 0.2984, 0.9643], ["O", 0.9581, 0.3908, 0.8692], ["Si", 0.3645, 0.3349, 0.7786], ["O", 0.8428, 0.5969, 0.8319], ["O", 0.1336, 0.9197, 0.7958], ["O", 0.4029, 0.8004, 0.7485], ["Si", 0.3292, 0.8604, 0.7258], ["O", 0.7501, 0.0079, 0.779], ["O", 0.4608, 0.967, 0.8132], ["O", 0.9569, 0.2799, 0.7793], ["O", 0.7058, 0.0625, 0.8511], ["O", 0.3354, 0.6503, 0.6428], ["O", 0.6604, 0.3465, 0.6443], ["O", 0.1509, 0.9701, 0.8609], ["O", 0.8463, 0.7413, 0.877], ["Si", 0.5238, 0.263, 0.6668], ["O", 0.8787, 0.6454, 0.7432], ["O", 0.4929, 0.0094, 0.9631], ["O", 0.8103, 0.2987, 0.9183], ["O", 0.713, 0.2043, 0.7455], ["O", 0.5105, 0.3439, 0.6954], ["Ho", 0.4905, 0.3031, 0.882], ["Si", 0.295, 0.3861, 0.8387], ["Si", 0.9869, 0.6305, 0.7194], ["O", 0.3377, 0.5036, 0.8652], ["Ho", 0.7492, 0.8973, 0.8757], ["O", 0.9718, 0.706, 0.6893], ["Si", 0.654, 0.6721, 0.9505], ["O", 0.9981, 0.5815, 0.9107], ["O", 0.7148, 0.0101, 0.9151], ["Ho", 0.9316, 0.2428, 0.8363], ["O", 0.5158, 0.9884, 0.6437], ["Ho", 0.8744, 0.258, 0.6934], ["O", 0.6886, 0.7281, 0.7222], ["O", 0.3487, 0.1583, 0.9645], ["Ho", 0.9965, 0.7749, 0.9255], ["O", 0.651, 0.8117, 0.9662], ["O", 0.5445, 0.7319, 0.7888], ["Ho", 0.1583, 0.0188, 0.7537], ["Ho", 0.4519, 0.6149, 0.7335], ["Ho", 0.3165, 0.0614, 0.8237], ["O", 0.4841, 0.1532, 0.9151], ["Si", 0.0972, 0.1486, 0.9349], ["O", 0.4059, 0.8737, 0.6942], ["Si", 0.7115, 0.8512, 0.7933], ["O", 0.9926, 0.5326, 0.6448], ["O", 0.2863, 0.2364, 0.8534], ["O", 0.0094, 0.4895, 0.9645], ["O", 0.7737, 0.8656, 0.8268], ["Ho", 0.9557, 0.8219, 0.8278], ["O", 0.1936, 0.3676, 0.6457], ["Si", 0.8315, 0.7697, 0.7413], ["O", 0.29, 0.6628, 0.9028], ["Si", 0.751, 0.578, 0.8615], ["O", 0.3471, 0.0199, 0.734], ["Si", 0.9924, 0.68, 0.6551], ["O", 0.2282, 0.2152, 0.9075], ["O", 0.3331, 0.661, 0.9616], ["O", 0.0283, 0.9911, 0.9104], ["O", 0.3542, 0.5345, 0.6931], ["O", 0.6608, 0.8192, 0.6438], ["Si", 0.8822, 0.4317, 0.8946], ["O", 0.3832, 0.1914, 0.7813], ["O", 0.8504, 0.1972, 0.6467], ["O", 0.0212, 0.0285, 0.9629], ["O", 0.9387, 0.4675, 0.713], ["O", 0.8112, 0.151, 0.9651], ["O", 0.1421, 0.8162, 0.6431], ["O", 0.0349, 0.2702, 0.7249], ["Si", 0.3411, 0.5132, 0.6582], ["O", 0.9889, 0.0949, 0.8621], ["Si", 0.6016, 0.0944, 0.8308], ["O", 0.9828, 0.9886, 0.6464], ["Si", 0.8248, 0.1637, 0.9296], ["O", 0.5751, 0.1585, 0.6873], ["O", 0.1537, 0.7491, 0.7299], ["Si", 0.7804, 0.173, 0.7741], ["O", 0.9946, 0.2154, 0.9222], ["O", 0.7011, 0.0055, 0.6912], ["O", 0.5169, 0.7943, 0.8762], ["O", 0.6315, 0.7031, 0.9174], ["Ho", 0.1472, 0.4906, 0.9324], ["Si", 0.3525, 0.6645, 0.8692], ["O", 0.9638, 0.9173, 0.7276], ["Si", 0.1247, 0.0921, 0.8788], ["O", 0.5291, 0.1792, 0.8479], ["Ho", 0.8113, 0.8738, 0.6766], ["O", 0.7221, 0.2077, 0.8058], ["O", 0.4697, 0.4267, 0.752], ["O", 0.4771, 0.501, 0.6434], ["O", 0.2309, 0.5036, 0.7627], ["O", 0.8116, 0.6834, 0.9613], ["O", 0.8176, 0.8011, 0.7768], ["Ho", 0.4959, 0.8203, 0.9266], ["O", 0.1767, 0.3097, 0.961], ["Si", 0.1023, 0.3369, 0.7566], ["Si", 0.5548, 0.9963, 0.6781], ["O", 0.2814, 0.693, 0.8408], ["O", 0.5273, 0.5201, 0.9643], ["O", 0.5806, 0.5088, 0.8597]]}, "definitions": "The barrier for holes is the channel's valence edge less the insulator's, and that for electrons is the insulator's conduction edge less the channel's. By our own rule, the glass's valence edge passes over one filled level for every 20 anions, which in oxides usually puts it 0.2 to 0.7 eV under the highest, and with nitrogen can put it further. Its conduction edge passes over up to as many empty levels that are spread over fewer than ten atoms.", "run_times": ["r²SCAN and HSE06 on the channel's crystal in our DFT code (8 atoms): 8 s on 16 vCPUs (Intel Xeon).", "melt, quench and vibrations of the glass with PET-MAD, 6 runs (112 atoms): 2,403 to 2,603 s each on 4 vCPUs (AMD EPYC).", "r²SCAN relaxation of the glass in our DFT code, 6 runs (112 atoms): 119 to 552 s each on 16 vCPUs (AMD EPYC, Intel Xeon).", "levels of the glass in our DFT code, once with HSE06 and twice with dielectric-dependent PBE0, 6 runs (112 atoms): 223 to 451 s each on 16 vCPUs (AMD EPYC, Intel Xeon).", "melt and quench of the insulator on the channel with PET-MAD, 10 runs (278 atoms): 1,169 to 2,249 s each on 16 vCPUs (AMD EPYC).", "r²SCAN relaxation of the stack in our DFT code, 10 runs (374 atoms): 228 to 746 s each on 16 vCPUs (Intel Xeon)."]}